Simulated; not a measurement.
{"formula": "La8RhIr3Au3", "space_group": "R-3m", "property": "optical response and colour of a metal", "method": {"name": "r²SCAN", "program": "dft", "known_error": "In our tests on 21 metals, its reflectance near 633 nm missed the measured one by 4 percentage points in the median, but by 19 to 28 in copper, TiN and AuAl₂, and in an earlier test by 38 in VN."}, "notes": ["The spectrum is that of independent particles, without local fields or spin–orbit coupling. The free electrons' damping isn't calculated, but taken as 0.1 eV. The transitions between bands are smeared by 0.1 eV, and their lifetimes, which would smooth peaks and dips, are left out.", "A reflectance is a flat surface's at normal incidence, and the colour is that of its mirror reflection in daylight. They and ε are means over polarisations. The film is free-standing and has that mean ε, and the sunlight is AM1.5G. The sphere is far smaller than the wavelength, and a value for a range is a mean over photon energy. The dip is the lowest clear local minimum from 390 to 750 nm, and its place is only rough.", "r²SCAN puts the filled d bands of Au too high, so any transitions from them begin too low, in a true metal by some tenths of an eV. r²SCAN misplaces the f levels of La, so the transitions from or to them are unreliable.", "The lowest plasmon is taken as the first energy at which ε₁ rises through zero with an ε₂ under 2, or under 5 if that zero is sharp. The strongest peak of energy loss can lie far higher. Over 8 eV ε₁ often grazes zero, so the plasmon can be many eV wide, and another zero could have counted. Its energy hasn't been tested against measurement."], "structure": {"cell": {"a": 8.458, "c": 21.529}, "sites": [["La", "6c", 0, 0, 0.2607], ["La", "18h", 0.165, 0.835, 0.0719], ["Rh", "3a", 0, 0, 0], ["Ir", "9e", 0.5, 0, 0], ["Au", "9d", 0.5, 0, 0.5]], "relaxed_in": "r²SCAN", "starting_structure": "a calculated one from the Alexandria database"}, "values": {"unscreened_plasma_energy_of_free_electrons_eV": 2.3, "least_unscreened_plasma_energy_over_polarisations_eV": 2.23, "polarisation_of_plasmon_and_onset": "none, as they are those of the mean ε", "lowest_plasmon_eV": 11.18, "interband_onset_eV": null, "reflectance_percent": {"450 nm": 39, "550 nm": 42, "633 nm": 54, "650 nm": 56}, "permittivity_at_633_nm": {"ε1": -4.1, "ε2": 14}, "dip_in_reflectance": {"wavelength_nm": 440, "reflectance_percent": 38}, "interband_ε2": {"0.5 eV": 69, "0.75 eV": 30, "1 eV": 25, "1.25 eV": 25, "1.5 eV": 25, "2 eV": 13, "3 eV": 14, "5 eV": 7.2}, "plasmonic_quality_−ε1/ε2_at_633_nm": 0.29, "colour_CIELAB": {"L*": 72, "a*": 7, "b*": 5, "C*": 9}, "sunlight_absorbed_by_an_opaque_piece_percent": 46, "daylight_through_a_10_nm_film_percent": 37, "width_of_hyperbolic_range_eV": 0.0, "absorption_of_a_small_sphere_in_water_um2_per_um3": {"400 to 700 nm": 18, "700 to 1350 nm": 6.0}, "mean_interband_ε2_from_800_to_2500_nm": 29}, "ground_state": {"method": "r²SCAN", "program": "dft", "energy_above_hull_meV_per_atom": 34, "magnetic_order": "none"}, "notes_on_the_results": {"notes": ["The free electrons' plasma energy is 2.30 eV (2.2 across c and 2.4 along c). The mean ε₁ first rises through zero at 1.03 eV, but with an ε₂ of 25 that is too damped to count as a plasmon. The lowest zero that is sharp, or has little loss, is the plasmon at 11.18 eV.", "Up to 8 eV, the mean ε₂ of the transitions between bands has a local peak of 16 at 3.2 eV. It is already over 1 at 0.3 eV, the lowest energy that is looked at, so no onset is given. A clear window, in which it stays under 1 just above the plasmon, is looked for only where the plasmon lies under 5 eV.", "At 633 nm, depending on the polarisation, it reflects 55% across c and 53% along c, a contrast of 2 points.", "Between 0.5 and 5 eV, a small sphere of it in water absorbs with its most prominent peak at 2.15 eV, where its cross-section for each volume is 20 μm² per μm³ and ε is −0.75 + 9.5i. By 5 eV that cross-section has risen further, to 73. The sphere's plasmon needs ε₁ near −3.5 and a small ε₂.", "From 3.25 eV to 3.48 eV, ε₁ is negative for one polarisation and positive for another, and that is the widest of several such stretches. But to count as hyperbolic it has to be larger in size than ε₂ in both, and no such range is 0.05 eV wide. Within that stretch it comes nearest at 3.36 eV, where ε is −2.1 + 16i across c and 1.8 + 15i along c."]}, "run_times": {"this_property": ["r²SCAN single point with independent-particle optics (15 atoms, 5×5×5 k-mesh, 343 bands, k·p interpolation between the k-points): 5.5 min on 4 vCPUs (AMD EPYC)."]}}